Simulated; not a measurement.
{"formula": "TiSn2O6", "space_group": "P4_2/mnm", "property": "Seebeck coefficient against doping and temperature", "of": {"carriers": "electrons"}, "method": {"name": "Boltzmann equation at a constant relaxation time, on r²SCAN's bands with spin–orbit coupling", "program": "The DFT code and BoltzTraP2 26.3.1", "known_error": "In our only tests with gaps over 1 eV in r²SCAN, on three oxides and TiCoSb, whose gaps reach 2.2 eV, it fell short of all 14 measured coefficients, typically by a third. Our checks add no k-points between the lines that a note describes, so a value can occasionally be off by several times what they show, above all where many bands cross near an edge, as in a supercell."}, "notes": ["Each mass is that of one parabolic band with as many electrons and the same conductivity or Seebeck coefficient.", "The values without an axis are for grains of all orientations side by side.", "While one sign of carrier conducts, the coefficient depends on how the relaxation time changes with energy, and not on its length. The second set of values has scattering in proportion to the density of states, which in doped crystals missed measurements by more, nearly always falling short, and sometimes had the wrong sign.", "Doping only moves the Fermi level in the static crystal's bands, which is crude at 10²¹ per cm³. Phonon drag and polarons are left out, and whether the crystal can be so doped or so heated isn't calculated.", "The remaining notes are on the crystal's structure and ground state.", "The gap in r²SCAN is typically 20 to 30% too narrow, by our tests."], "caution": "Some of these results are doubtful; see the notes after them.", "structure": {"cell": {"a": 4.704, "c": 9.383}, "sites": [["Ti", "2a", 0, 0, 0], ["Sn", "4e", 0, 0, 0.3338], ["O", "4f", 0.2971, 0.2971, 0], ["O", "8j", 0.3089, 0.3089, 0.3395]], "relaxed_in": "r²SCAN", "starting_structure": "a calculated one from the Open Quantum Materials Database"}, "values": {"net_doping_per_cm3": [1e+18, 1e+19, 1e+20, 1e+21], "seebeck_coefficient_microvolt_per_K": {"300 K": [-514, -318, -140, -44], "600 K": [-612, -415, -226, -92], "900 K": [-678, -480, -288, -129]}, "seebeck_coefficient_with_scattering_by_density_of_states_microvolt_per_K": {"300 K": [-462, -267, -96, -2], "600 K": [-549, -352, -163, -17], "900 K": [-602, -405, -211, -44]}, "seebeck_coefficient_by_axis_microvolt_per_K": {"a": {"300 K": [-511, -314, -137, -38], "600 K": [-606, -409, -219, -88], "900 K": [-673, -475, -282, -129]}, "c": {"300 K": [-516, -320, -143, -47], "600 K": [-616, -419, -230, -94], "900 K": [-682, -484, -291, -129]}}, "conductivity_over_relaxation_time_1e18_per_ohm_m_s": {"300 K": [0.026, 0.26, 2.5, 19], "600 K": [0.024, 0.23, 2.3, 18], "900 K": [0.02, 0.2, 2.0, 16]}, "conductivity_over_relaxation_time_by_axis_1e18_per_ohm_m_s": {"a": {"300 K": [0.016, 0.16, 1.5, 10], "600 K": [0.014, 0.14, 1.3, 9.5], "900 K": [0.011, 0.11, 1.1, 8.5]}, "c": {"300 K": [0.047, 0.47, 4.5, 37], "600 K": [0.043, 0.43, 4.2, 34], "900 K": [0.038, 0.38, 3.7, 30]}}, "fermi_level_above_the_conduction_band_bottom_eV": {"300 K": [-0.09, -0.03, 0.05, 0.25], "600 K": [-0.24, -0.12, 0.02, 0.23], "900 K": [-0.42, -0.24, -0.05, 0.19]}, "conductivity_mass_in_electron_masses": {"300 K": [1.1, 1.1, 1.1, 1.5], "600 K": [1.2, 1.2, 1.2, 1.6], "900 K": [1.4, 1.4, 1.4, 1.8]}, "seebeck_mass_in_electron_masses": {"300 K": [1.2, 1.2, 1.2, 1.5], "600 K": [1.3, 1.3, 1.3, 1.6], "900 K": [1.4, 1.4, 1.4, 1.7]}, "highest_power_factor_over_relaxation_time_1e10_W_per_m_K2_s": {"300 K": 5.0, "600 K": 15, "900 K": 26}, "doping_at_that_power_factor_per_cm3": {"300 K": 1e+20, "600 K": 1e+21, "900 K": 9e+20}, "seebeck_coefficient_at_that_power_factor_microvolt_per_K": {"300 K": -131, "600 K": -92, "900 K": -135}, "with_a_coefficient_of_at_least_100_microvolt_per_K": {"highest_power_factor_over_relaxation_time_1e10_W_per_m_K2_s": {"600 K": 15}, "doping_at_that_power_factor_per_cm3": {"600 K": 8e+20}, "seebeck_coefficient_at_that_power_factor_microvolt_per_K": {"600 K": -101}}, "gap_of_these_bands_eV": 2.23}, "ground_state": {"method": "r²SCAN", "program": "dft", "energy_above_hull_meV_per_atom": 33, "magnetic_order": "none"}, "notes_on_the_results": {"notes": ["The bands have a gap of 2.23 eV, against a gap of 2.23 eV without spin–orbit coupling.", "Within 0.3 eV of their bottom, the conduction bands have minima at Γ (one valley).", "The sums count the calculated bands' states within 1.2 eV of the band edges, with BoltzTraP2's limit on the Fermi function's argument (fd._FD_XMAX) set to 60. For the second set, our script finds the mean squared velocity at each energy in bins of 0.005 meV, on up to eight randomly shifted k-meshes.", "BoltzTraP2 interpolated the bands from 239 k-points that symmetry leaves distinct, and misses further points near the edges by about 1 meV. The crystal's lattice planes lie up to 9.4 Å apart, so each k-point near a band edge was put on a line of 12 across the zone, at right angles to those planes. As a check, the sums were repeated with lines of half as many, and with a Fourier series that is smoother from one line to the next, each time with other random shifts. That changes the given tables of Seebeck coefficients and conductivities by 5% or less, with a coefficient's size taken as at least 86 μV/K and at most 500.", "The highest power factor is sought among the dopings of 10¹⁷ to 10²¹ per cm³ that give the coefficient the carriers' own sign, and leave the Fermi level within 0.5 eV of the gap. At 600 K it is still rising at one of those limits. At 600 K its coefficient is under 100 μV/K in size, so the carriers' own conduction of heat would leave a poor thermoelectric."]}, "run_times": {"this_property": ["r²SCAN+SOC single point with band energies, 3 runs (18 atoms, 75 k-points): from 13 s (bands at 23 k-points) to 18 s (bands at 51 k-points) on 16 vCPUs (AMD EPYC), summing to 45 s.", "r²SCAN+SOC single point with band energies (18 atoms, 75 k-points, bands at 165 k-points): 2.2 min on 16 vCPUs (Intel Xeon).", "BoltzTraP2, band interpolation and Boltzmann transport, 3 runs (18 atoms, 15 bands): from 26 s (165 irreducible k-points) to 27 s (239 irreducible k-points) on 4 vCPUs (AMD EPYC), summing to 79 s.", "BoltzTraP2, band interpolation and search for valleys (18 atoms, 15 bands, 80 irreducible k-points): 3 s on 4 vCPUs (AMD EPYC).", "Together these used 53 vCPU-minutes."]}}